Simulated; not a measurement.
{"formula": "BaTeF6", "space_group": "Fdd2", "property": "infrared spectrum", "method": {"name": "r²SCAN, from the harmonic vibrations at Γ and the Born charges", "program": "dft", "known_error": "In our tests of r²SCAN on 200 measured infrared and Raman lines of 41 crystals, half of the frequencies were within 1.6% and nine in ten within 7%, soft ones worst, but no intensity was compared with a measurement."}, "notes": ["By symmetry, the optical modes are 24A2, seen in Raman spectra alone; and 23A1 + 23B1 + 23B2, seen in both Raman and infrared spectra.", "Only a few kinds of bond are examined in naming a mode's motion, so it may also stretch others.", "The lines are at their harmonic, transverse frequencies. Stability away from Γ wasn't calculated. Intensities are areas, averaged over directions and for a mole of the formula as it's written. A relative one has the largest as 100, and is null where symmetry forbids the line. Brackets give the direction of the field that is absorbed. Only the main shares of the kinetic energy are given.", "The values leave out spin–orbit coupling.", "The remaining notes are on the crystal's structure and ground state.", "The gap of a halide in r²SCAN is typically 25 to 35% too narrow, by our tests.", "With spin–orbit coupling a gap in r²SCAN is usually too narrow, so it needn't be nearer the real one than the gap without."], "caution": "The crystal's structure or ground state is in some doubt; see the notes after the results.", "values": {"infrared_active_lines": 69, "strongest_line_cm-1": 467, "its_intensity_km_per_mol": 319, "total_intensity_km_per_mol": 2138, "highest_polar_longitudinal_frequency_cm-1": 620, "lines": [{"frequency_cm-1": 35, "symmetry": "A2", "relative_intensity": null, "raman_active": true, "kinetic_energy": "F 74%, Te 25%", "motion": "turns TeF₅ groups"}, {"frequency_cm-1": 41, "symmetry": "B1 (∥ a)", "relative_intensity": 0, "raman_active": true, "kinetic_energy": "F 76%", "motion": "turns TeF₅ groups"}, {"frequency_cm-1": 41, "symmetry": "A1 (∥ c)", "relative_intensity": 0, "raman_active": true, "kinetic_energy": "Te 35%, Ba 35%, F 30%", "motion": "shifts TeF₅ groups"}, {"frequency_cm-1": 41, "symmetry": "B2 (∥ b)", "relative_intensity": 0, "raman_active": true, "kinetic_energy": "F 54%, Te 33%"}, {"frequency_cm-1": 43, "symmetry": "A1 (∥ c)", "relative_intensity": 0, "raman_active": true, "kinetic_energy": "F 56%, Te 39%", "motion": "shifts TeF₅ groups"}, {"frequency_cm-1": 55, "symmetry": "B1 (∥ a)", "relative_intensity": 0, "raman_active": true, "kinetic_energy": "F 40%, Ba 34%, Te 25%"}, {"frequency_cm-1": 57, "symmetry": "B2 (∥ b)", "relative_intensity": 4, "raman_active": true, "kinetic_energy": "F 71%"}, {"frequency_cm-1": 60, "symmetry": "A2", "relative_intensity": null, "raman_active": true, "kinetic_energy": "F 46%, Te 31%, Ba 23%"}, {"frequency_cm-1": 66, "symmetry": "A1 (∥ c)", "relative_intensity": 0, "raman_active": true, "kinetic_energy": "F 71%, Te 20%", "motion": "turns TeF₅ groups"}, {"frequency_cm-1": 68, "symmetry": "B1 (∥ a)", "relative_intensity": 1, "raman_active": true, "kinetic_energy": "Ba 46%, F 37%, Te 17%"}, {"frequency_cm-1": 69, "symmetry": "B2 (∥ b)", "relative_intensity": 0, "raman_active": true, "kinetic_energy": "F 46%, Te 29%, Ba 26%"}, {"frequency_cm-1": 73, "symmetry": "A2", "relative_intensity": null, "raman_active": true, "kinetic_energy": "F 71%, Te 22%"}, {"frequency_cm-1": 76, "symmetry": "A2", "relative_intensity": null, "raman_active": true, "kinetic_energy": "Te 57%, F 39%", "motion": "shifts TeF₅ groups"}, {"frequency_cm-1": 77, "symmetry": "B1 (∥ a)", "relative_intensity": 0, "raman_active": true, "kinetic_energy": "F 53%, Te 43%", "motion": "shifts TeF₅ groups"}, {"frequency_cm-1": 78, "symmetry": "B2 (∥ b)", "relative_intensity": 7, "raman_active": true, "kinetic_energy": "F 47%, Ba 44%"}, {"frequency_cm-1": 80, "symmetry": "A1 (∥ c)", "relative_intensity": 2, "raman_active": true, "kinetic_energy": "Ba 58%, F 27%"}, {"frequency_cm-1": 82, "symmetry": "A1 (∥ c)", "relative_intensity": 0, "raman_active": true, "kinetic_energy": "Ba 58%, F 24%, Te 18%"}, {"frequency_cm-1": 84, "symmetry": "B2 (∥ b)", "relative_intensity": 0, "raman_active": true, "kinetic_energy": "Te 40%, Ba 34%, F 26%"}, {"frequency_cm-1": 86, "symmetry": "A2", "relative_intensity": null, "raman_active": true, "kinetic_energy": "Ba 69%, F 27%"}, {"frequency_cm-1": 88, "symmetry": "B1 (∥ a)", "relative_intensity": 2, "raman_active": true, "kinetic_energy": "Ba 78%"}, {"frequency_cm-1": 98, "symmetry": "B1 (∥ a)", "relative_intensity": 1, "raman_active": true, "kinetic_energy": "F 82%", "motion": "turns TeF₅ groups"}, {"frequency_cm-1": 101, "symmetry": "B2 (∥ b)", "relative_intensity": 1, "raman_active": true, "kinetic_energy": "Ba 46%, F 45%"}, {"frequency_cm-1": 101, "symmetry": "A2", "relative_intensity": null, "raman_active": true, "kinetic_energy": "Ba 59%, F 31%"}, {"frequency_cm-1": 106, "symmetry": "B1 (∥ a)", "relative_intensity": 2, "raman_active": true, "kinetic_energy": "F 51%, Ba 38%"}, {"frequency_cm-1": 109, "symmetry": "A1 (∥ c)", "relative_intensity": 0, "raman_active": true, "kinetic_energy": "F 61%, Ba 29%", "motion": "turns TeF₅ groups"}, {"frequency_cm-1": 115, "symmetry": "A1 (∥ c)", "relative_intensity": 0, "raman_active": true, "kinetic_energy": "F 88%", "motion": "turns TeF₅ groups"}, {"frequency_cm-1": 116, "symmetry": "B2 (∥ b)", "relative_intensity": 0, "raman_active": true, "kinetic_energy": "F 86%", "motion": "turns TeF₅ groups"}, {"frequency_cm-1": 121, "symmetry": "A2", "relative_intensity": null, "raman_active": true, "kinetic_energy": "F 47%, Ba 31%, Te 22%"}, {"frequency_cm-1": 121, "symmetry": "B1 (∥ a)", "relative_intensity": 2, "raman_active": true, "kinetic_energy": "F 86%"}, {"frequency_cm-1": 126, "symmetry": "B2 (∥ b)", "relative_intensity": 0, "raman_active": true, "kinetic_energy": "F 59%, Ba 35%"}, {"frequency_cm-1": 126, "symmetry": "A1 (∥ c)", "relative_intensity": 18, "raman_active": true, "kinetic_energy": "Ba 49%, F 47%"}, {"frequency_cm-1": 133, "symmetry": "A2", "relative_intensity": null, "raman_active": true, "kinetic_energy": "F 93%"}, {"frequency_cm-1": 137, "symmetry": "B2 (∥ b)", "relative_intensity": 1, "raman_active": true, "kinetic_energy": "F 70%, Ba 29%"}, {"frequency_cm-1": 145, "symmetry": "A2", "relative_intensity": null, "raman_active": true, "kinetic_energy": "F 51%, Ba 47%"}, {"frequency_cm-1": 145, "symmetry": "A1 (∥ c)", "relative_intensity": 17, "raman_active": true, "kinetic_energy": "F 90%", "motion": "bends TeF₅ groups"}, {"frequency_cm-1": 149, "symmetry": "A2", "relative_intensity": null, "raman_active": true, "kinetic_energy": "F 54%, Ba 33%"}, {"frequency_cm-1": 150, "symmetry": "B1 (∥ a)", "relative_intensity": 8, "raman_active": true, "kinetic_energy": "F 77%"}, {"frequency_cm-1": 160, "symmetry": "B2 (∥ b)", "relative_intensity": 0, "raman_active": true, "kinetic_energy": "F 90%", "motion": "bends TeF₅ groups"}, {"frequency_cm-1": 163, "symmetry": "A1 (∥ c)", "relative_intensity": 3, "raman_active": true, "kinetic_energy": "F 90%", "motion": "bends TeF₅ groups"}, {"frequency_cm-1": 171, "symmetry": "B1 (∥ a)", "relative_intensity": 9, "raman_active": true, "kinetic_energy": "F 83%"}, {"frequency_cm-1": 174, "symmetry": "B1 (∥ a)", "relative_intensity": 8, "raman_active": true, "kinetic_energy": "F 84%", "motion": "bends TeF₅ groups"}, {"frequency_cm-1": 176, "symmetry": "A2", "relative_intensity": null, "raman_active": true, "kinetic_energy": "F 94%", "motion": "bends TeF₅ groups"}, {"frequency_cm-1": 186, "symmetry": "A1 (∥ c)", "relative_intensity": 16, "raman_active": true, "kinetic_energy": "F 97%"}, {"frequency_cm-1": 191, "symmetry": "B2 (∥ b)", "relative_intensity": 3, "raman_active": true, "kinetic_energy": "F 91%", "motion": "bends TeF₅ groups"}, {"frequency_cm-1": 191, "symmetry": "A2", "relative_intensity": null, "raman_active": true, "kinetic_energy": "F 81%"}, {"frequency_cm-1": 209, "symmetry": "B1 (∥ a)", "relative_intensity": 28, "raman_active": true, "kinetic_energy": "F 91%"}, {"frequency_cm-1": 213, "symmetry": "A2", "relative_intensity": null, "raman_active": true, "kinetic_energy": "F 96%"}, {"frequency_cm-1": 216, "symmetry": "B2 (∥ b)", "relative_intensity": 0, "raman_active": true, "kinetic_energy": "F 99%"}, {"frequency_cm-1": 223, "symmetry": "A1 (∥ c)", "relative_intensity": 6, "raman_active": true, "kinetic_energy": "F 94%"}, {"frequency_cm-1": 224, "symmetry": "B2 (∥ b)", "relative_intensity": 44, "raman_active": true, "kinetic_energy": "F 93%"}, {"frequency_cm-1": 229, "symmetry": "A2", "relative_intensity": null, "raman_active": true, "kinetic_energy": "F 98%", "motion": "bends TeF₅ groups"}, {"frequency_cm-1": 237, "symmetry": "B1 (∥ a)", "relative_intensity": 4, "raman_active": true, "kinetic_energy": "F 99%", "motion": "bends TeF₅ groups"}, {"frequency_cm-1": 244, "symmetry": "B2 (∥ b)", "relative_intensity": 0, "raman_active": true, "kinetic_energy": "F 98%", "motion": "bends TeF₅ groups"}, {"frequency_cm-1": 244, "symmetry": "B1 (∥ a)", "relative_intensity": 0, "raman_active": true, "kinetic_energy": "F 98%", "motion": "bends TeF₅ groups"}, {"frequency_cm-1": 244, "symmetry": "A1 (∥ c)", "relative_intensity": 0, "raman_active": true, "kinetic_energy": "F 96%", "motion": "bends TeF₅ groups"}, {"frequency_cm-1": 248, "symmetry": "A2", "relative_intensity": null, "raman_active": true, "kinetic_energy": "F 99%", "motion": "bends TeF₅ groups"}, {"frequency_cm-1": 250, "symmetry": "A1 (∥ c)", "relative_intensity": 6, "raman_active": true, "kinetic_energy": "F 95%"}, {"frequency_cm-1": 257, "symmetry": "A1 (∥ c)", "relative_intensity": 1, "raman_active": true, "kinetic_energy": "F 99%", "motion": "bends TeF₅ groups"}, {"frequency_cm-1": 262, "symmetry": "B2 (∥ b)", "relative_intensity": 23, "raman_active": true, "kinetic_energy": "F 94%"}, {"frequency_cm-1": 269, "symmetry": "B1 (∥ a)", "relative_intensity": 0, "raman_active": true, "kinetic_energy": "F 94%"}, {"frequency_cm-1": 280, "symmetry": "A2", "relative_intensity": null, "raman_active": true, "kinetic_energy": "F 94%"}, {"frequency_cm-1": 281, "symmetry": "A1 (∥ c)", "relative_intensity": 23, "raman_active": true, "kinetic_energy": "F 76%, Te 24%", "motion": "bends TeF₅ groups"}, {"frequency_cm-1": 286, "symmetry": "B2 (∥ b)", "relative_intensity": 29, "raman_active": true, "kinetic_energy": "F 78%, Te 22%", "motion": "bends TeF₅ groups"}, {"frequency_cm-1": 292, "symmetry": "B1 (∥ a)", "relative_intensity": 18, "raman_active": true, "kinetic_energy": "F 78%, Te 22%", "motion": "bends TeF₅ groups"}, {"frequency_cm-1": 316, "symmetry": "A2", "relative_intensity": null, "raman_active": true, "kinetic_energy": "F 85%", "motion": "bends TeF₅ groups"}, {"frequency_cm-1": 347, "symmetry": "B2 (∥ b)", "relative_intensity": 0, "raman_active": true, "kinetic_energy": "F 84%, Te 15%", "motion": "bends TeF₅ groups"}, {"frequency_cm-1": 350, "symmetry": "B1 (∥ a)", "relative_intensity": 5, "raman_active": true, "kinetic_energy": "F 90%", "motion": "bends TeF₅ groups"}, {"frequency_cm-1": 350, "symmetry": "A1 (∥ c)", "relative_intensity": 5, "raman_active": true, "kinetic_energy": "F 87%", "motion": "bends TeF₅ groups"}, {"frequency_cm-1": 357, "symmetry": "A1 (∥ c)", "relative_intensity": 2, "raman_active": true, "kinetic_energy": "F 86%", "motion": "bends TeF₅ groups"}, {"frequency_cm-1": 358, "symmetry": "A2", "relative_intensity": null, "raman_active": true, "kinetic_energy": "F 88%", "motion": "bends TeF₅ groups"}, {"frequency_cm-1": 360, "symmetry": "B1 (∥ a)", "relative_intensity": 7, "raman_active": true, "kinetic_energy": "F 87%", "motion": "bends TeF₅ groups"}, {"frequency_cm-1": 364, "symmetry": "A2", "relative_intensity": null, "raman_active": true, "kinetic_energy": "F 88%", "motion": "bends TeF₅ groups"}, {"frequency_cm-1": 365, "symmetry": "B2 (∥ b)", "relative_intensity": 0, "raman_active": true, "kinetic_energy": "F 90%", "motion": "bends TeF₅ groups"}, {"frequency_cm-1": 433, "symmetry": "A1 (∥ c)", "relative_intensity": 3, "raman_active": true, "kinetic_energy": "F 93%", "motion": "stretches Te–F antisymmetrically"}, {"frequency_cm-1": 438, "symmetry": "B1 (∥ a)", "relative_intensity": 62, "raman_active": true, "kinetic_energy": "F 87%", "motion": "stretches Te–F antisymmetrically"}, {"frequency_cm-1": 439, "symmetry": "A2", "relative_intensity": null, "raman_active": true, "kinetic_energy": "F 90%", "motion": "stretches Te–F antisymmetrically"}, {"frequency_cm-1": 443, "symmetry": "B2 (∥ b)", "relative_intensity": 0, "raman_active": true, "kinetic_energy": "F 87%", "motion": "stretches Te–F antisymmetrically"}, {"frequency_cm-1": 450, "symmetry": "A1 (∥ c)", "relative_intensity": 32, "raman_active": true, "kinetic_energy": "F 84%, Te 16%", "motion": "stretches Te–F antisymmetrically"}, {"frequency_cm-1": 457, "symmetry": "B1 (∥ a)", "relative_intensity": 31, "raman_active": true, "kinetic_energy": "F 84%, Te 16%", "motion": "stretches Te–F antisymmetrically"}, {"frequency_cm-1": 467, "symmetry": "B2 (∥ b)", "relative_intensity": 100, "raman_active": true, "kinetic_energy": "F 81%, Te 18%", "motion": "stretches Te–F antisymmetrically"}, {"frequency_cm-1": 468, "symmetry": "A2", "relative_intensity": null, "raman_active": true, "kinetic_energy": "F 87%", "motion": "stretches Te–F antisymmetrically"}, {"frequency_cm-1": 478, "symmetry": "A2", "relative_intensity": null, "raman_active": true, "kinetic_energy": "F 91%", "motion": "stretches Te–F antisymmetrically"}, {"frequency_cm-1": 480, "symmetry": "B2 (∥ b)", "relative_intensity": 12, "raman_active": true, "kinetic_energy": "F 97%", "motion": "stretches Te–F antisymmetrically"}, {"frequency_cm-1": 480, "symmetry": "A1 (∥ c)", "relative_intensity": 23, "raman_active": true, "kinetic_energy": "F 91%", "motion": "stretches Te–F antisymmetrically"}, {"frequency_cm-1": 487, "symmetry": "B1 (∥ a)", "relative_intensity": 5, "raman_active": true, "kinetic_energy": "F 98%", "motion": "stretches Te–F"}, {"frequency_cm-1": 502, "symmetry": "B1 (∥ a)", "relative_intensity": 33, "raman_active": true, "kinetic_energy": "F 93%", "motion": "stretches Te–F antisymmetrically"}, {"frequency_cm-1": 508, "symmetry": "A2", "relative_intensity": null, "raman_active": true, "kinetic_energy": "F 91%", "motion": "stretches Te–F antisymmetrically"}, {"frequency_cm-1": 511, "symmetry": "B2 (∥ b)", "relative_intensity": 0, "raman_active": true, "kinetic_energy": "F 98%", "motion": "stretches Te–F antisymmetrically"}, {"frequency_cm-1": 520, "symmetry": "A1 (∥ c)", "relative_intensity": 10, "raman_active": true, "kinetic_energy": "F 98%", "motion": "stretches Te–F"}, {"frequency_cm-1": 593, "symmetry": "A1 (∥ c)", "relative_intensity": 26, "raman_active": true, "kinetic_energy": "F 90%", "motion": "stretches Te–F"}, {"frequency_cm-1": 598, "symmetry": "B2 (∥ b)", "relative_intensity": 8, "raman_active": true, "kinetic_energy": "F 88%", "motion": "stretches Te–F"}, {"frequency_cm-1": 613, "symmetry": "B1 (∥ a)", "relative_intensity": 7, "raman_active": true, "kinetic_energy": "F 88%", "motion": "stretches Te–F"}, {"frequency_cm-1": 628, "symmetry": "A2", "relative_intensity": null, "raman_active": true, "kinetic_energy": "F 87%", "motion": "stretches Te–F"}]}, "structure": {"cell": {"a": 15.105, "b": 15.254, "c": 8.956}, "sites": [["Ba", "16b", 0.0766, 0.116, 0], ["Te", "16b", 0.1061, 0.1433, 0.5613], ["F", "16b", 0.0053, 0.1584, 0.7067], ["F", "16b", 0.0186, 0.3932, 0.7512], ["F", "16b", 0.0848, 0.2657, 0.4949], ["F", "16b", 0.0831, 0.4482, 0.4594], ["F", "16b", 0.0901, 0.4572, 0.9697], ["F", "16b", 0.1096, 0.2992, 0.9553]], "relaxed_in": "r²SCAN", "starting_structure": "a measured one from the Crystallography Open Database"}, "ground_state": {"method": "r²SCAN", "program": "dft", "energy_above_hull_meV_per_atom": 0, "magnetic_order": "none"}, "notes_on_the_results": {"notes": ["The Born charges, as means over directions and each element's atoms, are 2.78 for Ba, 4.11 for Te and −1.15 for F. A line's dipole needn't follow from the mean Born charges, since their principal values run from −2.19 to −0.48 for F.", "The remaining notes are on the crystal's structure and ground state.", "The ground state's band edges weren't searched for again with spin–orbit coupling, so its gap with that may be too wide."]}, "run_times": {"this_property": ["r²SCAN DFPT Γ-point phonons, permittivity and Born charges with their ground state (32 atoms, 3×3×3 k-mesh, further k-points of its own for the field's response): 2.1 min on 16 vCPUs (AMD EPYC)."]}}